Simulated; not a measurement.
{"formula": "LaInO", "space_group": "P4/nmm", "property": "Raman spectrum", "method": {"name": "harmonic modes at Γ, from force constants by perturbation theory in r²SCAN", "program": "The DFT code, with our own scripts for the modes and their symmetries", "known_error": "In our tests on 8 metals, half of 23 measured Raman lines were met within 2.1%, but three were 13 to 15% off."}, "notes": ["Only a few kinds of bond are examined in naming a mode's motion, so it may also stretch others.", "The lines' areas aren't calculated.", "The k-points can move a metal's low modes far: in our tests a denser mesh raised one by half in one metal, and made a large imaginary one real in another.", "Wavevectors q are in the reciprocal axes of the conventional cell."], "caution": "Some of these results are doubtful; see the notes after them.", "structure": {"origin_choice": 2, "cell": {"a": 4.089, "c": 8.576}, "sites": [["La", "2c", 0.25, 0.25, 0.1398], ["In", "2c", 0.25, 0.25, 0.5757], ["O", "2a", 0.75, 0.25, 0]], "relaxed_in": "r²SCAN", "starting_structure": "a calculated one from the Alexandria database"}, "values": {"lines_allowed_by_symmetry": 6, "strongest_line_cm-1": null, "strongest_line_percent_of_area": null, "strongest_line_efficiency_1e-9_per_cm_per_sr": null, "total_efficiency_1e-9_per_cm_per_sr": null, "lines": [{"frequency_cm-1": 65, "symmetry": "Eg", "kinetic_energy_and_motion": "In 99%"}, {"frequency_cm-1": 92, "symmetry": "A1g", "kinetic_energy_and_motion": "In 100%"}, {"frequency_cm-1": 125, "symmetry": "Eg", "kinetic_energy_and_motion": "La 98%"}, {"frequency_cm-1": 192, "symmetry": "A1g", "kinetic_energy_and_motion": "La 100%"}, {"frequency_cm-1": 292, "symmetry": "B1g", "kinetic_energy_and_motion": "O 100%; stretches La–O"}, {"frequency_cm-1": 424, "symmetry": "Eg", "kinetic_energy_and_motion": "O 100%; stretches La–O"}], "optical_modes_by_where_symmetry_allows_them": {"Raman": "2A1g + B1g + 3Eg", "infrared": "2A2u + 2Eu"}}, "ground_state": {"method": "r²SCAN", "program": "dft", "energy_above_hull_meV_per_atom": 29, "magnetic_order": "none"}, "notes_on_the_results": {"notes": ["In r²SCAN the crystal has no gap, so any laser would be in resonance.", "Its harmonic spectrum, by frozen waves, leaves it unsettled whether any mode is imaginary. The lowest came out at 9i cm⁻¹ at q = (1/3, 1/3, 0)."]}, "run_times": {"this_property": ["r²SCAN DFPT Γ-point phonons with their ground state (6 atoms, 576 k-points): 71 s on 16 vCPUs (AMD EPYC)."]}}